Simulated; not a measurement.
{"property": "capture of carriers at a defect's level", "host": "zinc-blende GaAs", "formula": "GaAs", "space_group": "F-43m", "defect": "Sn on a site of As", "symbol": "Sn_As", "level": "(0/-1)", "series": ["Capture at the levels of Sn_As in zinc-blende GaAs", "Capture at the (0/-1) level of Sn_As in zinc-blende GaAs, alone and with a neighbouring defect", "Capture at the (0/-1) level of defects on a site of As in zinc-blende GaAs", "Capture at the (0/-1) level of Sn on an anion's site, in several hosts"], "method": "Every value is calculated by DFT, and not measured, in our plane-wave PAW DFT code. Each is under its method's name: the screened hybrid HSE06; DD-r²SCAN, which is r²SCAN with a share of 1/ε∞ = 0.086 of unscreened exact exchange; the middle-range hybrid HISS; or plain r²SCAN, whose gap is too narrow. The cell has 216 sites, on r²SCAN's lattice, with one mean-value k-point and smooth cutoffs centred on 300 eV (HSE06 and HISS) and 360 eV (DD-r²SCAN and r²SCAN). The defect's runs and the band edges take large frozen cores for As. Each charge's start came from a search of many sites, shapes and spins in r²SCAN and HSE06. HSE06 relaxed those starts. To find two states that a downhill path joins, one charge's structure is then given the other charge and relaxed. Each method relaxed both states at those spins, and followed each along the line through the minima, with closed shells kept unpolarised. Lower electronic states were searched for at both minima's structures, and not at the other points. The points take a looser SCF tolerance than the default, which moved a test's energy by under 0.2 meV. Where the carrier leaves its orbital on the defect, the difference of the two curves is extended as a straight line. Levels have Kumagai and Oba's correction (Phys. Rev. B 89, 195205), and count from that method's own band edges. The ions beyond the cell are added, as a second vibration that a point charge displaces, to the relaxation energies, Huang–Rhys factors, light, barriers and cross-sections. Cross-sections follow Alkauskas, Yan and Van de Walle (Phys. Rev. B 90, 075202), on each method's anharmonic curves. All take HSE06's electron–phonon coupling with the bands within 26 meV of the edge, uncorrected for the cell's charge, and a point charge's Sommerfeld factor at HSE06's harmonic mean mass. That analysis is by our own code. There is no spin–orbit coupling, dispersion term, vibrational entropy or narrowing of the gap by vibrations.", "lab_check": {"result": "This kind missed most of the marks that were set before it was compared with measurements. Only its levels passed. The figures are HSE06's, mostly for Si, Ge and GaN, and no gate oxide or silicon nitride was checked.", "levels": "Passed in HSE06 and DD-r²SCAN, and missed in the other two. 55 of 57 were found, and missed by 0.13 eV on average (10% of the gap), and by up to 0.67. DD-r²SCAN's missed by 0.13, HISS's by 0.18 and r²SCAN's by 0.28. Differences within a host missed by 0.14 eV, which is 90% of their mean size, though those over 0.2 eV had the right sign in 93% of pairs. The only three in oxides (Ga₂O₃ and ZnO) were all about 0.4 eV too shallow (34 to 71% of their depth). HSE06's gaps of GaN and AlN are 8% too narrow, and the other hybrids' 5 to 16% too wide. Oxides' gaps may be further off.", "relaxation_energies": "Missed. 20 were too large by 0.17 eV on average (53% of the measured mean), as an offset and not a factor, and the other hybrids' were larger still. In GaN about 0.07 eV of that comes from how the measured ones are defined. Changes within a host were good to 28%, and those over 0.1 eV had the right sign in 96% of pairs. Ten phonon energies were 37% too low, largely as they leave out the ions beyond the cell.", "light": "Missed. All 16 energies were too low, by 0.45 eV on average (17%; DD-r²SCAN's missed by 12% and HISS's by 11%) and by up to 1.3 in ZnO, though changes over 0.2 eV within a host all had the right sign. Ten widths in GaN were within 11% on average, but their order was unreliable.", "cross_sections": "Missed badly. 30 of 44 got a value. The 16 that release under three times their relaxation energy were off by a median factor of 10, and by up to 10⁵. The other 14 were off by a median factor of about 6,000, and by up to 10¹⁰ or more, nearly all too low, as were all 7 at attractive centres.", "barriers": "Missed. The cross-sections' own had a value for only 11, which missed by 0.02 eV on average, or as much as their size. Of the 16 classical barriers on the curves, 8 were under 0.1 eV, and the rest were 0.12 to 2.3 eV. So a high barrier or a small cross-section here doesn't show that the real capture is slow."}, "known_error": "A random sample, of 69 levels of 25 defects, was repeated in HSE06 in a cell about twice as large, at one k-point. In gaps over 2 eV the levels moved by 0.3% of the gap on average, the relaxation energies by 1.5% of their mean and the barriers by 5% of theirs. In narrower gaps those were 1.3%, 7% and 27%, the last mostly in a few cases. Cross-sections typically moved under twofold, but at worst by over 10⁵ (in Ge). By the later, fuller set of those repeats, about one in nine distances between the minima, and one in seven Huang–Rhys factors, moved by 10% or more. Searching 26 crossings in all coordinates changed their barriers by about 20% of their mean, and lowered 5 by over 0.1 eV. In a small cell, VASP's HSE06 repeated 172 sums of the two relaxation energies to 0.3% of their mean in the wider gaps, and to 0.5% in the narrower. In one more it ended in another electronic state, and was 55% higher. A barrier that rests on an extended curve is rough. Searching 47 defects again, with three times the random moves, found a state that was over 0.1 eV lower at 5 of their 154 stable charges (3%), all in oxides.", "definitions": "Q is the mass-weighted distance along the straight line from the higher charge's minimum (x = 0) to the lower's (x = 1). A charge's relaxation energy is its energy at the other's structure above its own minimum. Its phonon energy is from the cell's curvature along Q about that minimum, and its Huang–Rhys factor counts the phonons in its relaxation. A barrier on the curves is the least classical energy at which the two states meet, with the carrier at its band's edge. Tunnelling or a crossing off the line can make a real activation energy far lower, and a repulsive centre's field adds to it. Marcus's is (released − λ)²/4λ, for the mean relaxation energy λ, where the two are within twofold. A capture is inverted if it releases more than the final charge's relaxation energy. Light's energies are vertical ones, between the level and that band's edge. They're given where they lie in the gap and both charges keep the carrier on the defect, and don't show that it glows. A width is at half height, for a Gaussian. It takes one vibration along the line for all those in the cell, and so is narrower than they would give wherever soft and stiff ones both take part. A cross-section is for direct capture by many phonons alone, into one final structure, and is the coefficient over √(3kT/m), with the density-of-states mass. It leaves out capture through excited or hydrogen-like states, other vibrations, Auger capture and light, so a real one can be far larger. The carrier is taken to be in its band, though many oxides trap holes by themselves. A host's atom between the sites, with an empty site beside it, has sometimes just swung aside by about 1 Å, with its bonds whole. A small v is a vacancy.", "notes_with_values_in_HSE06_unless_they_name_another_method": ["Some of these results are doubtful; see the notes after them."], "band_gap_eV": {"HSE06": 1.35, "DD-r²SCAN": 1.35, "HISS": 1.72, "r²SCAN": 0.96}, "level_above_valence_band_eV": {"HSE06": 0.23, "DD-r²SCAN": 0.26, "HISS": 0.3, "r²SCAN": 0.14}, "distance_between_the_minima_u½Å": {"HSE06": 1.86, "DD-r²SCAN": 1.65, "HISS": 2.03, "r²SCAN": 1.28}, "longest_move_of_an_atom_Å": {"HSE06": 0.09, "DD-r²SCAN": 0.08, "HISS": 0.11, "r²SCAN": 0.06}, "part_of_each_relaxation_energy_from_ions_beyond_the_cell_eV": 0.01, "states": [{"charge": 0, "net_spin_μB": 1, "structure_in_HSE06": "One Sn lies on a 4-fold site of As, with 4 Ga at 2.55 to 2.66 Å.", "relaxation_is_a_rough_one_from_an_extended_curve_in": "HSE06, DD-r²SCAN and HISS", "relaxation_energy_eV": {"HSE06": 0.11, "DD-r²SCAN": 0.09, "HISS": 0.15, "r²SCAN": 0.06}, "phonon_energy_meV": {"HSE06": 15, "DD-r²SCAN": 15, "HISS": 17, "r²SCAN": 14}, "Huang_Rhys_factor": {"HSE06": 6.5, "DD-r²SCAN": 5.2, "HISS": 8.6, "r²SCAN": 3.3}}, {"charge": -1, "net_spin_μB": 0, "structure_in_HSE06": "One Sn lies on a 4-fold site of As, with 4 Ga at 2.54 Å.", "relaxation_energy_eV": {"HSE06": 0.16, "DD-r²SCAN": 0.13, "HISS": 0.24, "r²SCAN": 0.08}, "phonon_energy_meV": {"HSE06": 19, "DD-r²SCAN": 20, "HISS": 22, "r²SCAN": 19}, "Huang_Rhys_factor": {"HSE06": 8.0, "DD-r²SCAN": 6.5, "HISS": 10.0, "r²SCAN": 4.0}}], "electron_capture": {"reaction": "Sn_As(0) + e⁻ → Sn_As(-1)", "centre": "neutral", "energy_released_eV": {"HSE06": 1.12, "DD-r²SCAN": 1.09, "HISS": 1.42, "r²SCAN": 0.82}, "barrier_rests_on_an_extended_curve_in": "r²SCAN", "barrier_on_the_curves_eV": {"HSE06": 0.78, "DD-r²SCAN": 0.84, "HISS": 0.97, "r²SCAN": 0.66}, "Marcus's_barrier_eV": {"HSE06": 1.8, "DD-r²SCAN": 2.19, "HISS": 1.91, "r²SCAN": 2.02}, "emitted_light_eV": {"HSE06": 0.95, "DD-r²SCAN": 0.95, "HISS": 1.18, "r²SCAN": 0.73}, "its_width_at_0_K_eV": {"HSE06": 0.15, "DD-r²SCAN": 0.14, "HISS": 0.18, "r²SCAN": 0.11}, "absorbed_light_that_frees_the_carrier_eV": {"r²SCAN": 0.87}, "doubts_on_the_cross_section": "In HSE06 the capture releases over three times its relaxation energy, where one vibration gives far too little, and other routes usually take over. The coupling along the line is very weak, as it is where symmetry forbids it, so other vibrations, or a band just past the edge, may carry the capture.", "direct_multiphonon_cross_section_at_300_K_cm²": {"HSE06": "under 1e-24", "DD-r²SCAN": "under 1e-24", "HISS": "under 1e-24", "r²SCAN": "under 1e-24"}, "in_HSE06": {"coupling_eV_per_u½Å": 0.0006, "coupling_taken_at": "Sn_As(0)", "Sommerfeld_factor_at_300_K": 1.0}}, "hole_capture": {"reaction": "Sn_As(-1) + h⁺ → Sn_As(0)", "centre": "attractive", "energy_released_eV": {"HSE06": 0.23, "DD-r²SCAN": 0.26, "HISS": 0.3, "r²SCAN": 0.14}, "barrier_rests_on_an_extended_curve_in": "HSE06, DD-r²SCAN, HISS and r²SCAN", "barrier_on_the_curves_eV": {"HSE06": 0.05, "DD-r²SCAN": 0.12, "HISS": 0.05, "r²SCAN": 0.05}, "Marcus's_barrier_eV": {"HSE06": 0.02, "DD-r²SCAN": 0.05, "HISS": 0.01, "r²SCAN": 0.02}, "emitted_light_eV": {"r²SCAN": 0.09}, "absorbed_light_that_frees_the_carrier_eV": {"HSE06": 0.4, "DD-r²SCAN": 0.39, "HISS": 0.54, "r²SCAN": 0.22}, "doubts_on_the_cross_section": "A value over 7.3e-14 cm² passes what s-wave scattering allows at 300 K, so it only shows that the capture is very fast.", "direct_multiphonon_cross_section_at_300_K_cm²": {"HSE06": 2e-13, "DD-r²SCAN": 3.7e-14, "HISS": 2e-13, "r²SCAN": 1.8e-13}, "its_range_among_the_hybrids_in_decades": 0.7, "in_HSE06": {"coupling_eV_per_u½Å": 0.044, "coupling_taken_at": "Sn_As(0)", "Sommerfeld_factor_at_300_K": 4.5, "coefficient_at_300_K_cm³_per_s": 3.1e-06, "cross_section_cm²": {"150 K": 1.9e-13, "450 K": 1.9e-13}, "its_activation_energy_near_300_K_eV": 0.0}}, "agreement_between_methods": {"the_level_lies": {"in the gap's lower half": "HSE06, DD-r²SCAN, HISS and r²SCAN"}, "the_lower_barrier_on_the_curves_is": {"the hole's": "HSE06, DD-r²SCAN, HISS and r²SCAN"}, "the_electron's_capture_is": {"inverted": "HSE06, DD-r²SCAN, HISS and r²SCAN"}, "the_hole's_capture_is": {"inverted": "HSE06, DD-r²SCAN, HISS and r²SCAN"}, "range_of_λ_among_the_hybrids_as_percent_of_its_mean": 59}, "atoms_in_HSE06": {"orbital_that_takes_the_carrier": "By Löwdin's projections at x = 0.5 and one k-point, which can make like atoms differ, it has 17% on Sn1 (mostly p) and 10% on Ga4 (mostly p), and 19% on the half of the atoms that is furthest from the defect.", "bonds_and_near_distances_that_change_most_Å_from_0_to_-1": ["Ga4–Sn1 2.661 → 2.535", "As2–Ga6 2.466 → 2.432", "As1–Ga5 2.466 → 2.432", "Ga4–As3 2.428 → 2.456", "As3–Ga7 2.457 → 2.432", "Ga3–Sn1 2.558 → 2.535"], "columns": "atom | place at x = 0, in Å from the defect's middle | move to x = 1, in Å | moments at x = 0 and 1, in μB | Bader charges likewise", "nearest_atoms": ["Sn1 | 0.00 0.00 0.00 | -0.03 -0.02 -0.03 | 0.21 0.00 | -0.11 -0.14", "Ga1 | 1.45 -1.52 1.45 | -0.01 0.04 -0.01 | 0.01 0.00 | 0.59 0.59", "Ga2 | 1.44 1.43 -1.56 | 0.00 0.01 0.07 | 0.02 0.00 | 0.59 0.59", "Ga3 | -1.56 1.43 1.44 | 0.07 0.01 0.00 | 0.02 0.00 | 0.59 0.59", "Ga4 | -1.55 -1.51 -1.55 | 0.06 0.02 0.06 | 0.12 0.00 | 0.61 0.59", "As1 | -0.01 -2.86 -2.87 | -0.03 -0.02 -0.02 | 0.05 0.00 | -0.80 -0.81", "As2 | -2.88 -2.86 -0.01 | -0.02 -0.02 -0.03 | 0.05 0.00 | -0.80 -0.81", "As3 | -2.89 0.00 -2.89 | 0.00 -0.04 0.00 | 0.03 0.00 | -0.80 -0.81", "Ga5 | -1.44 -4.28 -4.29 | 0.01 -0.01 -0.01 | 0.02 0.00 | 0.81 0.81", "Ga6 | -4.29 -4.28 -1.44 | -0.01 -0.01 0.01 | 0.02 0.00 | 0.81 0.81", "Ga7 | -4.30 -1.44 -4.30 | 0.00 0.01 0.00 | 0.01 0.00 | 0.81 0.81"]}, "curves_in_HSE06": {"columns": "x | Q in u½Å | the cell's energy in eV above its own minimum, of Sn_As(0) | of Sn_As(-1). Brackets mark a point that the curve leaves out, as one charge's electrons are changing their state there or before it, and a dash one that wasn't obtained.", "points": ["-5.29 | -9.83 | 2.570 | (4.224)", "-3.82 | -7.11 | 1.386 | 2.753", "-2.50 | -4.64 | 0.599 | 1.563", "-1.25 | -2.32 | 0.149 | 0.694", "0.00 | 0.00 | 0.000 | 0.148", "0.25 | 0.46 | 0.006 | 0.084", "0.50 | 0.93 | 0.022 | 0.038", "0.75 | 1.39 | 0.049 | 0.010", "1.00 | 1.86 | (0.086) | 0.000", "1.95 | 3.63 | (0.274) | 0.153", "2.87 | 5.33 | – | 0.625", "3.73 | 6.93 | – | 1.429", "4.58 | 8.51 | – | 2.636"]}, "host_crystal": {"primitive_cell_Å": ["2.8340 -2.8341 0.0000", "-2.8340 0.0000 -2.8340", "2.8340 2.8341 0.0000"], "supercell_matrix": [[3, 6, 3], [3, 0, 3], [3, 0, -3]], "nearest_image_Å": 17, "means_over_directions_in_r²SCAN": {"optical_permittivity": 11.67, "static_permittivity": 13.6, "mean_longitudinal_optical_phonon_meV": 36}, "masses_of_one_band_and_valley_in_HSE06": {"electron": {"density_of_states": 0.061, "harmonic_mean": 0.061}, "hole": {"density_of_states": 0.58, "harmonic_mean": 0.13}}}, "notes_on_the_results": {"notes_with_values_in_HSE06_unless_they_name_another_method": ["In r²SCAN the carrier's orbital reaches across much of the cell, so its values may depend on the cell's size.", "In this host bonds that should be equal can come out slightly unequal. "]}, "run_times": ["HSE06 relaxation and search for lower electronic states in our DFT code, 3 runs (216 atoms): 25 to 34 s each on one H100.", "HSE06 in our DFT code: both charges' relaxations, the points of both curves, and the searches for lower electronic states (216 atoms): 269 s on one H100.", "HSE06 relaxation of the perfect supercell, and band edges in the primitive cell, in our DFT code (216 atoms): 13 s on one H200.", "HSE06 electron–phonon couplings with the band edges in our DFT code (216 atoms): 189 s on one H100.", "DD-r²SCAN in our DFT code: both charges' relaxations, the points of both curves, and the searches for lower electronic states (216 atoms): 324 s on one H100.", "DD-r²SCAN relaxation of the perfect supercell, and band edges in the primitive cell, in our DFT code (216 atoms): 17 s on one H100.", "HISS in our DFT code: both charges' relaxations, the points of both curves, and the searches for lower electronic states (216 atoms): 305 s on one H100.", "HISS relaxation of the perfect supercell, and band edges in the primitive cell, in our DFT code (216 atoms): 24 s on one H100.", "r²SCAN in our DFT code: both charges' relaxations, the points of both curves, and the searches for lower electronic states (216 atoms): 1,605 s on 32 vCPUs (AMD EPYC 9755).", "r²SCAN relaxation of the perfect supercell, and band edges in the primitive cell, in our DFT code (216 atoms): 34 s on 32 vCPUs (AMD EPYC)."]}